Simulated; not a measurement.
{"formula": "K2TiHF7", "space_group": "P2_1/m", "property": "Seebeck coefficient against doping and temperature", "of": {"carriers": "electrons"}, "method": {"name": "Boltzmann equation at a constant relaxation time, on r²SCAN's bands with spin–orbit coupling", "program": "The DFT code and BoltzTraP2 26.3.1", "known_error": "In our only tests with gaps over 1 eV in r²SCAN, on three oxides and TiCoSb, whose gaps reach 2.2 eV, it fell short of all 14 measured coefficients, typically by a third. Our checks add no k-points between the lines that a note describes, so a value can occasionally be off by several times what they show, above all where many bands cross near an edge, as in a supercell."}, "notes": ["Each mass is that of one parabolic band with as many electrons and the same conductivity or Seebeck coefficient.", "The values without an axis are for grains of all orientations side by side. In so low a symmetry the axes are the conductivity's principal ones, which are found anew at each doping and temperature.", "While one sign of carrier conducts, the coefficient depends on how the relaxation time changes with energy, and not on its length. The second set of values has scattering in proportion to the density of states, which in doped crystals missed measurements by more, nearly always falling short, and sometimes had the wrong sign.", "Doping only moves the Fermi level in the static crystal's bands, which is crude at 10²¹ per cm³. Phonon drag and polarons are left out, and whether the crystal can be so doped or so heated isn't calculated.", "The remaining notes are on the crystal's structure and ground state.", "The gap of a halide in r²SCAN is typically 25 to 35% too narrow, by our tests."], "caution": "Some of these results are doubtful; see the notes after them.", "structure": {"cell": {"a": 6.247, "b": 5.897, "c": 8.795, "beta": 99.77}, "sites": [["K", "2e", 0.1785, 0.25, 0.166], ["K", "2e", 0.7658, 0.25, 0.5098], ["Ti", "2e", 0.3046, 0.25, 0.7137], ["H", "2e", 0.656, 0.25, 0.957], ["F", "2e", 0.2138, 0.25, 0.4993], ["F", "2e", 0.4091, 0.25, 0.93], ["F", "2e", 0.8097, 0.25, 0.9565], ["F", "4f", 0.0989, 0.027, 0.727], ["F", "4f", 0.4908, 0.5267, 0.312]], "relaxed_in": "r²SCAN", "starting_structure": "a calculated one from the Materials Project"}, "values": {"net_doping_per_cm3": [1e+18, 1e+19, 1e+20, 1e+21], "seebeck_coefficient_microvolt_per_K": {"300 K": [-896, -698, -499, -300], "600 K": [-923, -724, -526, -326], "900 K": [-925, -726, -528, -328]}, "seebeck_coefficient_with_scattering_by_density_of_states_microvolt_per_K": {"300 K": [-914, -716, -518, -318], "600 K": [-937, -739, -540, -340], "900 K": [-935, -737, -538, -338]}, "seebeck_coefficient_by_axis_microvolt_per_K": {"best conducting": {"300 K": [-908, -710, -512, -313], "600 K": [-937, -738, -540, -340], "900 K": [-935, -737, -538, -338]}, "second": {"300 K": [-890, -692, -493, -293], "600 K": [-911, -712, -514, -314], "900 K": [-915, -716, -518, -318]}, "third": {"300 K": [-864, -666, -467, -267], "600 K": [-884, -686, -488, -287], "900 K": [-891, -693, -494, -294]}}, "conductivity_over_relaxation_time_1e18_per_ohm_m_s": {"300 K": [0.00018, 0.0018, 0.018, 0.17], "600 K": [0.00013, 0.0013, 0.013, 0.13], "900 K": [0.0001, 0.001, 0.01, 0.1]}, "conductivity_over_relaxation_time_by_axis_1e18_per_ohm_m_s": {"best conducting": {"300 K": [0.00025, 0.0025, 0.025, 0.25], "600 K": [0.00021, 0.0021, 0.021, 0.21], "900 K": [0.00017, 0.0017, 0.017, 0.17]}, "second": {"300 K": [0.00022, 0.0022, 0.022, 0.22], "600 K": [0.00015, 0.0015, 0.015, 0.15], "900 K": [0.00011, 0.0011, 0.011, 0.11]}, "third": {"300 K": [5.6e-05, 0.00056, 0.0056, 0.054], "600 K": [3.1e-05, 0.00031, 0.0031, 0.03], "900 K": [2e-05, 0.0002, 0.002, 0.02]}}, "fermi_level_above_the_conduction_band_bottom_eV": {"300 K": [-0.23, -0.18, -0.12, -0.05], "600 K": [-0.49, -0.38, -0.26, -0.14], "900 K": [-0.76, -0.58, -0.4, -0.22]}, "conductivity_mass_in_electron_masses": {"300 K": [160, 160, 160, 160], "600 K": [220, 220, 220, 220], "900 K": [280, 280, 280, 280]}, "seebeck_mass_in_electron_masses": {"300 K": [23, 23, 23, 22], "600 K": [14, 14, 14, 14], "900 K": [9.4, 9.4, 9.4, 9.1]}, "highest_power_factor_over_relaxation_time_1e10_W_per_m_K2_s": {"300 K": 1.6, "600 K": 1.4, "900 K": 1.1}, "doping_at_that_power_factor_per_cm3": {"300 K": 1e+21, "600 K": 1e+21, "900 K": 1e+21}, "seebeck_coefficient_at_that_power_factor_microvolt_per_K": {"300 K": -300, "600 K": -326, "900 K": -328}, "gap_of_these_bands_eV": 5.53}, "ground_state": {"method": "r²SCAN", "program": "dft", "energy_above_hull_meV_per_atom": 0, "magnetic_order": "none"}, "notes_on_the_results": {"notes": ["The electrons are so heavy that they may hop rather than move in bands, which the calculation assumes.", "The bands have a gap of 5.53 eV, against a gap of 5.54 eV without spin–orbit coupling.", "Within 0.3 eV of their bottom, the conduction bands have minima at the zone-boundary point k = (0, 0, 0.5) (one valley), at the zone-boundary point k = (0.5, 0.5, 0) (one valley), at the zone-boundary point k = (0.5, 0, −0.5) (one valley, 0.04 eV higher), at the zone-boundary point k = (0, 0.5, 0) (one valley, 0.05 eV higher) and further off at other points. Here k is in the reciprocal axes of the conventional cell. Valleys with a barrier of under 15 meV between them count as one. Where two bands cross, the interpolation can make the crossing look like a valley.", "The sums count the calculated bands' states within 1.2 eV of the band edges, with BoltzTraP2's limit on the Fermi function's argument (fd._FD_XMAX) set to 60. For the second set, our script finds the mean squared velocity at each energy in bins of 0.005 meV, on up to eight randomly shifted k-meshes.", "BoltzTraP2 interpolated the bands from 605 k-points that symmetry leaves distinct, and misses further points near the edges by about 1 meV. The crystal's lattice planes lie up to 8.7 Å apart, so each k-point near a band edge was put on a line of 16 across the zone, at right angles to those planes. As a check, the sums were repeated with lines of half as many, and with a Fourier series that is smoother from one line to the next, each time with other random shifts. That changes the given tables of Seebeck coefficients and conductivities by 1% or less, with a coefficient's size taken as at least 86 μV/K and at most 500.", "The highest power factor is sought among the dopings of 10¹⁷ to 10²¹ per cm³ that give the coefficient the carriers' own sign, and leave the Fermi level within 0.5 eV of the gap. At 300, 600 and 900 K it is still rising at one of those limits."]}, "run_times": {"this_property": ["r²SCAN+SOC single point with band energies, 2 runs (22 atoms, 36 k-points): 25 s (bands at 28 k-points) and 41 s (bands at 40 k-points) on 16 vCPUs.", "r²SCAN+SOC single point with band energies, 3 runs (22 atoms, 36 k-points): from 65 s to 3.4 min (both of those: bands at 190 k-points) on 16 vCPUs (Intel Xeon), summing to 7.2 min.", "BoltzTraP2, band interpolation and Boltzmann transport, 3 runs (22 atoms, 28 bands): from 28 s (605 irreducible k-points) to 36 s (305 irreducible k-points) on 4 vCPUs (AMD EPYC), summing to 93 s.", "BoltzTraP2, band interpolation and search for valleys (22 atoms, 28 bands, 40 irreducible k-points): 2 s on 4 vCPUs (AMD EPYC).", "Together these used 2.3 vCPU-hours."]}}